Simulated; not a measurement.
{"film": "amorphous Ga₂O₃", "defect": "one added O", "series": "Added O atoms in amorphous Ga₂O₃, from site to site", "method": "Plane-wave PAW DFT in our DFT code, at the one k-point (¼, ¼, ¼) and at the film's own fixed lattice. r²SCAN found the structures, with the middle of a smooth cutoff at 330 eV in the searches and then at 540 eV. HSE06, DD-PBE0 and HISS are single points at those structures, at 510 eV. DD-PBE0 has 1/ε∞ = 0.307 of exact exchange, by the film's calculated ε∞, and HISS is a double range-separated hybrid. An even number of electrons was relaxed without spin, and then tested for a lower magnetic state in r²SCAN, but in the hybrids only at a peroxide's saddles with a narrow gap. \"HSE06, relaxed\" is no single point, but has each structure converged again in HSE06. At each charge DFT relaxed starting structures about the site. Where a first round of those gave a form of the wanted sort, with an even number of electrons, a learned potential proposed more. The lowest form of that sort was taken, which needn't be the lowest in the cell. Where hops were searched, it then settled, step by step, into any lower minimum that it reaches with its charge kept, either over less than 0.2 eV or, if that minimum is no hop away, by a way no higher than its lowest hop. The film wasn't annealed about it. At −2 the added O is an oxide ion like the rest, and is taken to be the one that is left over when all O are matched to the perfect film's sites by the least movement. At 0 two O are bonded, as a peroxide. The first starts lay within about 3.5 Å of the chosen O, and were followed wherever they relaxed to. The charge −1, which has one hole within 4.2 Å of the added O, was searched from their forms. A single hole counts as trapped if two atoms have at least 0.45 of its spin in r²SCAN, by Hirshfeld's moments. r²SCAN tends to spread a hole, and to distort the film too little about it. It may find none where a hybrid would, and the hybrids' single points may bind one too weakly. That, or a missed form, would make the correlation energy U too low. So a hole was also relaxed in HSE06 directly, with the metals pushed back from one O near the defect, and the spin set there. It began from r²SCAN's lowest minimum, or from the form with no hole, and r²SCAN's starts may include its result. In \"HSE06, relaxed\", levels and comparisons between sites take the lower of the two forms, unless that hole went over 4.2 Å away. Where it's over 0.1 eV the lower, those comparisons leave out the other methods' values that involve this charge, as a film's means always do. They leave out those values in every method where HSE06's hole didn't stay at the defect, and r²SCAN's lies over 0.2 eV above one that spread or went elsewhere. A formation energy has the Fermi level at the same method's conduction edge, counts O from ½O₂ at rest, and has Kumagai and Oba's correction for a charge's images. A level (q/q′) is the Fermi level at which those charges' lowest forms tie. Unless they say otherwise, levels are counted from the same method's conduction edge in the perfect cell, with its atoms at rest, so a positive one is in the band. The valence edge is that cell's highest filled level, and a level under it means that the holes would rather be in the band. Two charges' forms may lie at different places, and what is calculated from both then includes the energy of that move. The edges are from a 2×2×2 mesh through Γ. Electrons that spread over more than a quarter of the atoms are the band's, and give no value. Atoms' charges and spins, lengths and harmonic wavenumbers are r²SCAN's, the last with all but the defect's own atoms held. A free energy adds the ideal gases, those atoms' modes and an O₂'s spin states, less the chosen O's three modes for each O of the film that those atoms include or replace, and no other change in the film's vibrations or edges. To see whether the glass itself had relaxed, each of r²SCAN's forms was undone and relaxed, which can miss a gain. A form one hop away wasn't, and may include one. It's the end of a hop that was recorded, and others may end lower. In, Ga and Zn count as bonded to O, F or N within 2.65, 2.35 and 2.5 Å, and to Cl within 0.35 more. Two anions are bonded within 2.1 Å, or 2.3 with Cl. A metal's count of O leaves out an added O₂. Its bond to O is broken or made if it passes that length by 0.15 Å on both sides. Coordinates are in Å from the middle of the defect's anions, or from the O that has most of a lone hole, as are a form's distances to the chosen site and to other forms. The film's change leaves out any atom that is added or taken out, with its bonds.", "film's_making": "The film is modelled by 8 cubic, periodic and stoichiometric cells of 180 atoms, with no surface and no hydrogen of their own. A learned potential cooled each from a melt, at 10 K/ps from 1,900 to 700 K, at no pressure. r²SCAN relaxed the cells to zero pressure, though a cube keeps a shear stress of about 1 GPa, and aged them: it put a vacancy (neutral, and +2) or a proton at each O, or a hydride beside each metal atom, relaxed, undid that and relaxed again, and kept any form that was over 0.04 eV lower with no O–O or metal–metal bond. A wider search can still find lower ones. A sputtered or ALD film isn't made so, and its structure may differ.", "known_errors": "At 30 sites of ten such defects in three compositions, r²SCAN's search was repeated with up to twice the starts and other random shakes. Of their 55 forms, 51 kept their energy within 0.05 eV. The other four differed by 0.3 to 0.5 eV (20 to 35% of r²SCAN's mean gap), two each way, so a search can miss a lower form. In cells four times as large, relaxed again in r²SCAN at the lower cutoff and with no new search, 55 formation energies moved by 0.13 eV, and 39 levels by 0.12 (root mean squares; both about 9% of that gap). Those of charged added O, of two holes and of two trapped electrons moved by up to 0.5. At the same structures, 16 r²SCAN levels differed in VASP by 0.04 eV, and 47 formation energies by 0.08 (root mean squares; 3 and 6% of that gap). From each method's conduction edge, 27 two-electron levels of added O, and of N, F or Cl in an O's place, lay on average 0.60 eV higher in r²SCAN than in the RPA with G₀W₀'s edge, and 0.42 higher in HSE06 (20 and 14% of G₀W₀'s gap). DD-PBE0's and HISS's differed from the RPA's by 2 and 4% of it (root mean squares).", "lab_check": "No energy or level of this defect in an amorphous film was compared with a measurement, so those and their trends with composition are unchecked. We found no sound measured energy of a peroxide of In, Ga or Zn. In crystals, the enthalpies of making Li₂O₂, SrO₂ and BaO₂ from their metals' oxides and O₂ were compared with measured ones, at 298 K and with r²SCAN's harmonic modes. HSE06's were too high by 0.29 eV for each added O (a root mean square; 49% of their size), which misses our bar of 0.2 eV, DD-PBE0's by 49%, HISS's by 41% and r²SCAN's by 27%. HSE06's changes between metals were off by 17% of the measured changes, within our bar of 50%. HSE06's gap of amorphous InGaZnO₄ is 21% under measured ones, and DD-PBE0's and HISS's are 8 to 9% over.", "cell": {"atoms": "Ga72 O108", "side_Å": 12.87, "film's_density_g/cm³": 5.26}, "site": "cell 5, site 136, an O that was chosen at random, apart from its cell's others", "cell's_gap_eV": {"r²SCAN": 2.28, "HSE06": 3.43, "DD-PBE0": 4.73, "HISS": 4.48, "HSE06, relaxed": 3.5}, "calculated_static_permittivity_in_the_correction": 11.1, "charges": [{"charge": "0", "starting_structures": "51", "it_is": "a peroxide ion", "bonds": ["O–O at 1.485 Å"], "its_anions": [{"atom": "O", "its_metals_(and_how_many_O_each_has)": "Ga at 1.86 Å (4 O), Ga at 2.19 Å (5 O)", "Bader_charge_e": -0.73}, {"atom": "O", "its_metals_(and_how_many_O_each_has)": "Ga at 1.89 Å (4 O)", "Bader_charge_e": -0.65}], "from_the_chosen_site_Å": 2.57, "film's_change": {"furthest_move": "Ga by 0.83 Å", "move_over_0.5_Å": "3 Ga and 3 O", "bonds_broken": "2 Ga–O", "bonds_made": "2 Ga–O"}, "atoms_within_3.5_Å_xyz": "O 0.44 0.38 -0.46; O -0.44 -0.38 0.46; Ga 2.08 -0.47 -0.28; Ga 0.35 -1.39 1.86; Ga -0.49 0.45 -2.45; O -0.96 -1.34 -2.18; O 2.18 -1.16 1.44; O -1.97 1.29 -1.81; O 1.96 -1.94 -1.39; O -2.62 1.37 0.90; O 2.41 1.76 1.19; Ga -3.23 0.64 -0.61; O 1.29 0.81 -3.02; Ga 0.44 -2.49 -2.32; Ga 1.48 3.09 0.27", "its_own_atoms'_wavenumbers_cm⁻¹": [886, 591, 470, 288, 262, 118], "highest_filled_Kohn–Sham_level,_where_it's_over_the_valence_edge_and_lies_at_the_defect,_from_the_conduction_edge_eV": {"r²SCAN": -1.78, "HSE06": -3.05, "DD-PBE0": -4.38, "HISS": -4.18, "HSE06, relaxed": -2.93}, "formation_energy_eV": {"r²SCAN": 0.59, "HSE06": 0.63, "DD-PBE0": 0.56, "HISS": 0.41, "HSE06, relaxed": 0.63}, "to_add_for_a_free_energy_eV": {"against": "0.2 bar of O₂", "100 °C": 0.35}}, {"charge": "−1", "starting_structures": "9", "its_anions": [{"atom": "O", "its_metals_(and_how_many_O_each_has)": "Ga at 1.84 Å (4 O), Ga at 1.86 Å (4 O)", "Bader_charge_e": -1.01, "spin": 0.49}], "atoms_with_at_least_0.1_of_the_hole's_spin": [{"atom": "O", "its_metals_(and_how_many_O_each_has)": "Ga at 1.84 Å (4 O), Ga at 1.86 Å (4 O)", "Bader_charge_e": -1.01, "spin": 0.49, "is_the_defect's_own_atom": true}, {"atom": "O", "its_metals_(and_how_many_O_each_has)": "Ga at 1.81 Å (4 O), Ga at 1.85 Å (5 O)", "Bader_charge_e": -1.14, "spin": 0.26, "from_the_first_Å": 2.84, "is_the_defect's_own_atom": false}, {"atom": "O", "its_metals_(and_how_many_O_each_has)": "Ga at 1.80 Å (4 O), Ga at 1.80 Å (4 O)", "Bader_charge_e": -1.17, "spin": 0.21, "from_the_first_Å": 2.66, "is_the_defect's_own_atom": false}], "from_the_chosen_site_Å": 4.59, "film's_change": {"furthest_move": "O by 1.38 Å", "move_over_0.5_Å": "3 O", "bonds_broken": "4 Ga–O", "bonds_made": "3 Ga–O"}, "atoms_within_3.5_Å_xyz": "O 0.00 0.00 0.00; Ga -0.64 1.03 1.38; Ga 0.86 -1.65 0.05; O 0.73 2.20 1.31; O 2.47 -1.10 -0.74; O -0.25 -2.66 -0.97; O -2.48 0.92 1.27; O 0.75 -2.19 1.81; O 0.85 0.95 -2.80; O -0.45 0.27 3.10; O -1.93 -1.97 1.58; O -2.38 1.48 -1.59; Ga 2.20 -0.24 -2.40; Ga 2.45 2.06 0.79; Ga -0.63 -1.62 2.87; O -2.88 -1.68 -0.71; O 2.69 1.81 -1.09; Ga -3.27 -0.80 0.93", "formation_energy_eV": {"r²SCAN": -0.62, "HSE06": -0.46, "DD-PBE0": -1.02, "HISS": -0.97, "HSE06, relaxed": -0.55}, "of_which_the_images'_correction_in_r²SCAN_eV": 0.1, "the_hole_as_it_relaxed_in_HSE06_directly,_with_that_method's_lengths_and_spins": {"its_anions": [{"atom": "O", "its_metals_(and_how_many_O_each_has)": "Ga at 1.88 Å (4 O), Ga at 1.93 Å (4 O)", "spin": 0.78}], "atoms_with_at_least_0.1_of_the_hole's_spin": [{"atom": "O", "its_metals_(and_how_many_O_each_has)": "Ga at 1.88 Å (4 O), Ga at 1.93 Å (4 O)", "spin": 0.78, "is_the_defect's_own_atom": true}, {"atom": "O", "its_metals_(and_how_many_O_each_has)": "Ga at 1.78 Å (4 O), Ga at 1.80 Å (4 O)", "spin": 0.13, "from_the_first_Å": 2.67, "is_the_defect's_own_atom": false}], "from_the_chosen_site_Å": 4.6, "from_the_other_charges'_forms_Å": {"0": 2.4, "−2": 0.1}, "film's_change": {"furthest_move": "O by 1.38 Å", "move_over_0.5_Å": "3 O", "bonds_broken": "4 Ga–O", "bonds_made": "3 Ga–O"}, "formation_energy_eV": {"HSE06, relaxed": -0.55}}}, {"charge": "−2", "starting_structures": "39", "it_is": "an oxide ion", "its_anions": [{"atom": "O", "its_metals_(and_how_many_O_each_has)": "Ga at 1.78 Å (4 O), Ga at 1.79 Å (4 O)", "Bader_charge_e": -1.32}], "from_the_chosen_site_Å": 4.58, "film's_change": {"furthest_move": "O by 1.45 Å", "move_over_0.5_Å": "4 O and 1 Ga", "bonds_broken": "4 Ga–O", "bonds_made": "4 Ga–O"}, "atoms_within_3.5_Å_xyz": "O 0.00 0.00 0.00; Ga 0.85 -1.55 0.09; Ga -0.47 1.10 1.33; O 2.52 -1.09 -0.73; O -2.38 0.99 1.28; O 0.81 2.36 1.50; O 0.78 -2.22 1.84; O -0.06 -2.93 -0.73; O 0.91 0.97 -2.80; O -0.38 0.31 3.08; O -1.91 -1.94 1.63; O -2.31 1.50 -1.58; O -2.75 -1.61 -0.71; Ga 2.27 -0.20 -2.35; Ga -0.57 -1.56 2.87; Ga -3.15 -0.71 0.94; Ga 2.46 2.16 0.83; O 2.74 1.86 -1.05; Ga -1.73 -3.02 0.09", "its_own_atoms'_wavenumbers_cm⁻¹": [801, 409, 201], "highest_filled_Kohn–Sham_level,_where_it's_over_the_valence_edge_and_lies_at_the_defect,_from_the_conduction_edge_eV": {"r²SCAN": -1.45, "HSE06": -2.57, "DD-PBE0": -3.87, "HISS": -3.61, "HSE06, relaxed": -2.61}, "formation_energy_eV": {"r²SCAN": -2.12, "HSE06": -2.54, "DD-PBE0": -3.73, "HISS": -3.72, "HSE06, relaxed": -2.57}, "of_which_the_images'_correction_in_r²SCAN_eV": 0.46, "to_add_for_a_free_energy_eV": {"against": "0.2 bar of O₂", "100 °C": 0.39}}], "between_the_charges'_forms_in_r²SCAN_Å": {"0 and −1": 2.4, "0 and −2": 2.4, "−1 and −2": 0.1}, "levels_from_the_conduction_edge_eV": {"(0/−2)": {"r²SCAN": -1.36, "HSE06": -1.58, "DD-PBE0": -2.15, "HISS": -2.07, "HSE06, relaxed": -1.6}, "(0/−1)": {"r²SCAN": -1.21, "HSE06": -1.09, "DD-PBE0": -1.58, "HISS": -1.38, "HSE06, relaxed": -1.18}, "(−1/−2)": {"r²SCAN": -1.5, "HSE06": -2.07, "DD-PBE0": -2.71, "HISS": -2.75, "HSE06, relaxed": -2.02}}, "those_levels_over_the_valence_edge_eV": {"(0/−2)": {"r²SCAN": 0.92, "HSE06": 1.85, "DD-PBE0": 2.59, "HISS": 2.41, "HSE06, relaxed": 1.9}, "(0/−1)": {"r²SCAN": 1.07, "HSE06": 2.34, "DD-PBE0": 3.16, "HISS": 3.1, "HSE06, relaxed": 2.32}, "(−1/−2)": {"r²SCAN": 0.78, "HSE06": 1.36, "DD-PBE0": 2.02, "HISS": 1.73, "HSE06, relaxed": 1.48}}, "correlation_energy_U,_the_second_electron's_level_less_the_first's_eV": {"r²SCAN": -0.29, "HSE06": -0.98, "DD-PBE0": -1.14, "HISS": -1.37, "HSE06, relaxed": -0.84}, "stablest_of_these_charges_at_the_conduction_edge,_before_any_hop": {"r²SCAN": "−2", "HSE06": "−2", "DD-PBE0": "−2", "HISS": "−2", "HSE06, relaxed": "−2"}, "those_methods_agree_on_it": true, "notes": ["At charge 0, this is the form into which it settled while its hops were searched, 0.25 eV under the first search's lowest in r²SCAN."], "note_on_the_runs": "A run of rough relaxations has up to four, with the time of all and the steps of the longest.", "run_times": ["rough r²SCAN relaxations of a search, in our DFT code, 40 runs (180 to 181 atoms): 110 to 2,662 s each on 4 vCPUs (AMD EPYC, AMD EPYC 9755, Intel Xeon).", "relaxations with a learned potential, and not DFT, 2 runs (181 atoms): 7 s each on one shared H100.", "r²SCAN relaxation and single point, in our DFT code, 4 runs (181 atoms): 154 to 483 s each on 8 vCPUs (AMD EPYC, AMD EPYC 9755).", "single points in HSE06, DD-PBE0, HISS, with the search for lower states, in our DFT code, 4 runs (181 atoms): 43 to 143 s each on one H100.", "HSE06 relaxation and single point, in our DFT code, 5 runs (181 atoms): 21 to 98 s each on one H100.", "r²SCAN force constants by finite differences, in our DFT code, 4 runs (180 to 181 atoms): 214 to 1,179 s each on 8 vCPUs (AMD EPYC, AMD EPYC 9755, Intel Xeon).", "the molecule O₂ in each method, in our DFT code (2 atoms): 46 s on one H200.", "rough r²SCAN relaxations of a search, in our DFT code (180 atoms): 56 s on 8 vCPUs (AMD EPYC).", "r²SCAN relaxation and single point, in our DFT code (180 atoms): 20 s on one H200.", "single points in HSE06, DD-PBE0, HISS, with the search for lower states, in our DFT code (180 atoms): 40 s on one H200.", "HSE06 relaxation and single point, in our DFT code (180 atoms): 26 s on one H200.", "single points in r²SCAN, HSE06, DD-PBE0, HISS, with the search for lower states, in our DFT code (180 atoms): 137 s on one H200.", "single points in HSE06, with the search for lower states, in our DFT code (180 atoms): 42 s on one H200."]}